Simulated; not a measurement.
{"material": "amorphous Sn₄₁In₃₃Al₂₆ oxide", "family": "amorphous oxide semiconductors", "design": {"base": "Sn", "second": "In", "second_percent": 33, "third": "Al", "third_percent": 26, "fourth": null, "fourth_percent": 0}, "nominal_atomic_percent": {"Al": 9.61, "In": 12.2, "O": 63.03, "Sn": 15.16}, "method": "The learned potential PET-MAD-S 1.6 cooled 6 melts of about 100 atoms (starting temperature 3300 to 4100 K) at 73 to 90 K/ps, with its pressure corrected to DFT's, to 45% of their starting temperature, and then to 300 K in a few ps. r²SCAN+rVV10 then relaxed each glass's atoms and volume at 0 K. Springs kept the hot anions from pairing. So fast a quench leaves more disorder than a real glass has, and the composition may really crystallise or unmix. VASP then calculated the cells in r²SCAN+rVV10 at one k-point, without spin. A cell counts as relaxed if no force is over 0.15 eV/Å. A learned potential proposes how the ions follow a strain or a field, and directions in which it slides are pinned. That can leave one cell's modulus a fifth too high. The moduli are Voigt's averages, an upper bound. Neighbours are counted within 1.32 times the cation's usual distance to its three nearest anions, and their means are over the cations. The mean bond length averages each kind of bond's median. The formation energy is from the elements' crystals and molecules, whose runs had their own cutoff and k-meshes, with no correction. The electrons' responses are plain r²SCAN's. ε∞ is from our DFT code, by perturbation theory on a 3×3×3 mesh, with the cells as VASP had relaxed them. The ions' part of κ is VASP's, with Born charges from a finite field at one k-point. The spectrum is VASP's, of independent electrons on a 3×3×3 mesh, with the empty bands raised by HSE06's shift. Tauc's line is fitted where α is 30,000 to 200,000 per cm, and no gap is given where it ends well below the cells' lowest transitions. The index is at 633 nm, from our DFT code's ε∞, with that spectrum's dispersion.", "check_against_measurements": {"summary": "Against measurements on dense films and bulk glasses of oxides and oxynitrides, this method's mean error, and its root-mean-square error in a change, were: density 1% low and 5% (45 cases); Young's modulus 18% low and 21% (29 cases); index 1% high and 3% (34 cases); dielectric constant κ 3% low and 37% (76 cases); Tauc gap 13% low and 23% (31 cases, and 1 with no value). Over amorphous materials of all sorts, they were 1% high and 2% for 50 bond lengths, and 1% high and 13% for 53 coordination numbers. No formation energy or thermal conductivity was compared. Those cases had ε∞ from VASP's finite field at one k-point, so the index and κ with our DFT code's ε∞ haven't been compared with measurements.", "properties": {"density": {"bar": "met", "least_change_taken_as_resolved": "12%"}, "Young's modulus": {"bar": "missed, with an error in a change of 21% (23% among films), against a bar of 11% and 64% for predicting no change", "least_change_taken_as_resolved": "26%"}, "refractive index": {"bar": "missed, with an error in a change of 4.1% among films, against a bar of 3.5% and 19% for predicting no change", "least_change_taken_as_resolved": "7%"}, "dielectric constant κ": {"bar": "missed, with an error in a change of 37% (45% among films), against a bar of 15% and 90% for predicting no change", "least_change_taken_as_resolved": "57%"}, "mean bond length": {"bar": "missed, with an error in a change of 2.7% among films, against a bar of 2% and 22% for predicting no change", "least_change_taken_as_resolved": "4%"}, "mean coordination number": {"bar": "missed, with an error in a change of 13% (15% among films), against a bar of 10% and 69% for predicting no change", "least_change_taken_as_resolved": "17%"}}}, "density_g_per_cm3": {"mean": 6.071, "standard_error": 0.051, "cells": 6}, "youngs_modulus_gpa": {"mean": 131.601, "standard_error": 3.133, "cells": 6}, "refractive_index": {"mean": 2.039, "standard_error": 0.012, "cells": 4}, "static_dielectric_constant": {"mean": 14.194, "standard_error": 0.544, "cells": 4}, "tauc_gap_ev": {"mean": 2.725, "standard_error": 0.038, "cells": 4}, "mean_coordination": {"mean": 5.565, "standard_error": 0.044, "cells": 6}, "mean_bond_length_angstrom": {"mean": 2.043, "standard_error": 0.004, "cells": 6}, "formation_energy_ev_per_atom": {"mean": -2.113, "standard_error": 0.005, "cells": 6}, "reuss_lower_bound_on_youngs_modulus_gpa": 121.195, "neighbours": {"Al": {"O": {"number": 4.914, "median_distance_angstrom": 1.835}}, "In": {"O": {"number": 5.716, "median_distance_angstrom": 2.158}}, "O": {"Al": {"number": 0.75, "median_distance_angstrom": 1.835}, "In": {"number": 1.113, "median_distance_angstrom": 2.158}, "Sn": {"number": 1.403, "median_distance_angstrom": 2.063}}, "Sn": {"O": {"number": 5.857, "median_distance_angstrom": 2.063}}}, "spectrum": {"note": "Near and below the gap it includes the defect states that so fast a quench leaves.", "photon_energy_ev": [1.7, 2.2, 2.7, 3.2, 3.7, 4.2, 4.7, 5.2, 5.7], "epsilon_2": [0.0, 0.0, 0.018, 0.143, 0.391, 0.717, 1.033, 1.309, 1.544]}, "notes_on_the_results": {"remarks": ["HSE06's highest filled and lowest empty levels at Γ, which may be a defect's, lie 2.75, 2.39, 2.60, 2.33 eV apart in the cells. It puts the six levels on each side of the gap 1.12 eV further apart, on average, than r²SCAN does.", "Tauc's line is fitted to the cells' mean r²SCAN spectrum of independent electrons, raised by that much, where α is 30,000 to 200,000 cm⁻¹. α first reaches 10,000 cm⁻¹ at 3.20 eV and 100,000 cm⁻¹ at 4.65 eV.", "The cells' own indices are 2.014, 2.023, 2.059, 2.062, and those cells' mean density is 6.048 g/cm³."]}, "run_times": ["r²SCAN response to a field in our DFT code, 4 runs (100 to 103 atoms): 25 to 30 s each on one H100."]}